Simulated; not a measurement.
{"formula": "MgZn4S5", "space_group": "P3m1", "property": "point defect", "of": {"defect": "Mg on Zn's site", "site": ["Zn", "1b", "1/3", "2/3", 0.1022]}, "method": {"name": "r²SCAN supercell at one k-point, searched from several starting structures in PBEsol, corrected for its size, and set against HSE06's band edges", "program": "VASP 6.6.1, with our DFT code for the band edges and the permittivity, and pydefect 0.10.1 for the correction", "known_error": "This sort of defect wasn't checked systematically, but donors' levels deeper than 0.1 eV were 0.4 eV from measured ones on average, and anion vacancies' 0.6 eV; formation energies were 0.5 eV off for Schottky and Frenkel pairs, nearly all in halides, and a like calculation of neutral oxygen vacancies was 0.8 eV off."}, "notes": ["An electron that might trap itself beside it wasn't sought. Only the nearest neighbours are listed, so longer bonds may be left out. HSE06 often makes so wide a gap too narrow, by a few tenths of an eV or, in the widest, by over 2 eV, so levels may lie further from one edge or both than is given, and one just inside the true gap may be missed. The edges' error also passes into the formation energies of charged states, and of those with a shallow or localised carrier.", "The remaining notes are on the crystal's structure and ground state.", "The gap in r²SCAN is typically 20 to 30% too narrow, by our tests."], "caution": "Some of these results are doubtful; see the notes after them.", "structure": {"cell": {"a": 3.844, "c": 31.549}, "sites": [["Mg", "1a", 0, 0, 0], ["Mg", "1a", 0, 0, 0.2048], ["Zn", "1a", 0, 0, 0.4055], ["Zn", "1a", 0, 0, 0.6023], ["Zn", "1a", 0, 0, 0.7991], ["Zn", "1b", "1/3", "2/3", 0.1022], ["Zn", "1b", "1/3", "2/3", 0.3071], ["Zn", "1b", "1/3", "2/3", 0.5039], ["Zn", "1b", "1/3", "2/3", 0.7007], ["Zn", "1b", "1/3", "2/3", 0.8974], ["S", "1a", 0, 0, 0.1269], ["S", "1a", 0, 0, 0.3313], ["S", "1a", 0, 0, 0.5281], ["S", "1a", 0, 0, 0.725], ["S", "1a", 0, 0, 0.9221], ["S", "1b", "1/3", "2/3", 0.0283], ["S", "1b", "1/3", "2/3", 0.2331], ["S", "1b", "1/3", "2/3", 0.4297], ["S", "1b", "1/3", "2/3", 0.6266], ["S", "1b", "1/3", "2/3", 0.8233]], "relaxed_in": "r²SCAN", "starting_structure": "a calculated one from the Alexandria database"}, "values": {"host_band_gap_eV": 3.45, "stable_charges": [0], "transition_levels": [], "formation_energy_with_fermi_level_at_valence_band_top_eV": {"0": 0.01}, "formation_energy_with_fermi_level_in_mid_gap_eV": 0.01, "growth_for_these_energies": {"favours_the_defect": "most", "chemical_potentials_from_elements_at_0_K_eV": {"Mg": -1.39, "Zn": 0.0}, "in_equilibrium_with": ["the phases into which the crystal would decompose, in its place", "solid MgS from the Materials Project", "solid ZnS from the Materials Project"]}}, "ground_state": {"method": "r²SCAN", "program": "our DFT code", "energy_above_hull_meV_per_atom": 18, "magnetic_order": "none"}, "notes_on_the_results": {"notes": ["Charges from +2 to −2 were calculated, in a supercell of 180 atoms whose images lie 11.5 Å apart. There, at one mean-value k-point, away from Γ, VASP relaxed 17 defect structures with PBEsol, and then, with r²SCAN, the best at each charge that the defect held. A relaxation stops, often at its first step in the second functional, once it is predicted to gain under 4 meV more in the first or 8 meV in the second, and that gain is counted. One that runs out of steps may have up to 50 meV left. The size correction (after Kumagai and Oba) uses a static permittivity of 8.0 to 8.2 by axis. Of three sites it is on the one that is lowest at a charge of 0, by 0.05 and 0.05 eV in PBEsol. Its other charges were started only there, and on another site its levels may differ. Of the eight sites that Zn has, only three were calculated.", "Aligned by the mean electrostatic potential, HSE06's valence-band top lies 0.46 eV below r²SCAN's, and its conduction-band bottom 0.18 eV above r²SCAN's, whose gap is 2.81 eV with the supercell's settings. Unless it is said below, a deep level stays put while those edges move, so its depth changes by that edge's shift.", "The defect is neutral at every Fermi level, with no level in the gap.", "At a charge of 0, it has 4 S at 2.44 Å, where Zn had 4 S at 2.35 Å.", "These energies put the crystal 18 meV per atom above its competing phases of other formulas, which is within the functional's error, so it is taken as level with them, which narrows the chemical potentials' range or fixes them."]}, "run_times": {"this_property": ["Our DFT code, r²SCAN single point (20 atoms, 36 k-points): 17 s on 4 vCPUs (AMD EPYC).", "Our DFT code, HSE06 single point (20 atoms, 36 k-points): 94 s on 16 vCPUs (AMD EPYC).", "Our DFT code, r²SCAN single point with band energies (20 atoms, 64 k-points, bands at 4 k-points): 37 s on 4 vCPUs (AMD EPYC).", "Our DFT code, r²SCAN DFPT Γ-point phonons, permittivity and Born charges with their ground state (20 atoms, 49 k-points, further k-points of its own for the field's response): 2.1 min on 16 vCPUs (AMD EPYC).", "pydefect, finite-size charge corrections, 13 runs: 3 to 12 s each on 4 vCPUs (AMD EPYC), summing to 52 s.", "Its runs, timed or not, include those on the perfect crystal, and any on an element, but not those behind its hull of competing phases."]}}